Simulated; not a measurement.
{"formula": "Cu2As4S3Cl2", "space_group": "P2_1/m", "property": "band gap", "method": {"name": "HSE06, without phonons or spin–orbit coupling, but for the values that name the coupling", "program": "dft", "known_error": "In our tests on 80 compounds of Cu or Ag, HSE06 missed the measured gap by 0.35 eV on average, and was usually too narrow."}, "notes": ["Coordinates of k are in the reciprocal axes of the conventional cell.", "The remaining notes are on the crystal's structure and ground state.", "r²SCAN binds monovalent Cu in halides too weakly against divalent Cu and the metal, by 0.3 to 0.5 eV for each Cu atom in our tests against measurement. So it makes the real CuCl, CuBr and CuI unstable, and halides with less Cu too stable."], "values": {"band_gap_eV": 2.59, "gap_type": "indirect", "valence_top_at": "zone-boundary point k = (0, 0, 0.5)", "conduction_bottom_at": "Γ", "least_direct_gap_eV": 2.63, "least_direct_gap_at": "Γ", "band_gap_with_spin_orbit_eV": 2.58}, "structure": {"cell": {"a": 6.144, "b": 6.897, "c": 11.793, "beta": 102.91}, "sites": [["Cu", "4f", 0.0573, 0.0321, 0.1901], ["As", "2e", 0.4931, 0.25, 0.898], ["As", "2e", 0.5784, 0.25, 0.5958], ["As", "4f", 0.2379, 0.0691, 0.6086], ["S", "2e", 0.7609, 0.25, 0.7866], ["S", "4f", 0.304, -0.0022, 0.8003], ["Cl", "2e", 0.1081, 0.25, 0.0507], ["Cl", "2e", 0.2093, 0.25, 0.3512]], "relaxed_in": "r²SCAN+rVV10", "starting_structure": "a calculated one from the Materials Project"}, "ground_state": {"method": "r²SCAN+rVV10", "program": "dft", "energy_above_hull_meV_per_atom": 33, "band_gap_eV": 1.61, "magnetic_order": "none"}, "notes_on_the_results": {"notes": ["At their nearest, the two edges' k-points lie 0.27 Å⁻¹ apart.", "The gap with spin–orbit coupling is HSE06's, less the 0.01 eV that the coupling takes from the gap in r²SCAN on this structure."]}, "run_times": {"this_property": ["HSE06 single point with band energies (22 atoms, 24 k-points, bands at 5 k-points): 38 s on 32 vCPUs (AMD EPYC).", "r²SCAN single point (22 atoms, 24 k-points): 26 s on 4 vCPUs (AMD EPYC).", "r²SCAN single point (22 atoms, 90 k-points): 14 s on 16 vCPUs (AMD EPYC).", "r²SCAN single point with band energies, 2 runs (22 atoms, 24 k-points): 9 s (bands at 17 k-points) and 17 s (bands at 75 k-points) on 16 vCPUs (AMD EPYC).", "r²SCAN single point with band energies (22 atoms, 24 k-points, bands at 11 k-points): 26 s on 4 vCPUs (AMD EPYC).", "r²SCAN+SOC single point with band energies (22 atoms, 24 k-points, with a search for the band edges over many further k-points): 30 s on 16 vCPUs (AMD EPYC).", "Together these used 42 vCPU-minutes.", "Of these, the runs added for a study of the band edges with spin–orbit coupling (methods run: r²SCAN, r²SCAN+SOC) used 22 vCPU-minutes.", "A calculation may also rest on runs that weren't added for it."]}}